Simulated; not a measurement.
{"formula": "C8H11N5O4", "space_group": "P-1", "property": "orbital make-up of the electronic states", "method": {"name": "r²SCAN+rVV10, with Löwdin's projections of the states", "program": "our DFT code", "known_error": "In our tests on 61 crystals, our DFT code and VASP agreed within 0.05 eV on a centre and 1 point on a share nine times in ten, but another choice of orbitals often changes a share by 10 to 60% of itself, and typically moves a centre by 0.1 eV, or by 0.3 for an early metal's d and 0.7 for a metal's p."}, "notes": ["Our DFT code projects the states on free atoms' orbitals, made orthogonal by Löwdin's method, and our own script averages over energy, so counts and shares are approximate.", "A shell's centre is the mean energy of the middle 80% of its filled states, over all its element's atoms, and its marks are the means around their 10% and 90% points. Its count includes its share of the bonds, so a formally empty shell has one too.", "Energies are from the valence-band top, and states are counted down to −12 eV. A shell may have gaps between its marks, so its centre is a mean and needn't be a level. Weight in a distant band can pull a mark far out, and the centre too.", "The shares of the highest filled and the lowest empty state are means over any states that are degenerate with them. Those within 0.3 eV can differ, since a flatter band nearby can outweigh that state.", "The rest of the states lies in shells that aren't named, such as most elements' outer s, or in no orbital, as between the atoms.", "The remaining notes are on the crystal's structure and ground state.", "In a crystal of molecules, the gap in r²SCAN+rVV10 was typically 35 to 45% narrower than by G₀W₀ in our tests."], "caution": "Some of these results are doubtful; see the notes after them.", "values": {"filled_shells": {"C 2p": {"electrons_per_atom": 2.3, "centre_eV": -4.97, "lower_mark_eV": -9.3, "upper_mark_eV": -1.4}, "H 1s": {"electrons_per_atom": 0.6, "centre_eV": -5.92, "lower_mark_eV": -10.0, "upper_mark_eV": -2.8}, "O 2p": {"electrons_per_atom": 4.7, "centre_eV": -2.74, "lower_mark_eV": -7.4, "upper_mark_eV": -0.2}, "N 2p": {"electrons_per_atom": 3.9, "centre_eV": -4.25, "lower_mark_eV": -9.6, "upper_mark_eV": -0.2}}, "shares_within_0.3_eV_of_the_valence_band_top_percent": {"N 2p": 53, "O 2p": 37, "C 2p": 6, "H 1s": 1, "the rest": 3}, "shares_within_0.3_eV_of_the_conduction_band_bottom_percent": {"C 2p": 68, "O 2p": 27, "N 2p": 2, "the rest": 3}, "shares_of_the_highest_filled_state_percent": {"N 2p": 75, "O 2p": 19, "C 2p": 4, "the rest": 2}, "shares_of_the_lowest_empty_state_percent": {"C 2p": 66, "O 2p": 28, "N 2p": 2, "H 1s": 1, "the rest": 4}}, "structure": {"cell": {"a": 6.954, "b": 8.035, "c": 9.047, "alpha": 97.55, "beta": 99.72, "gamma": 94.16}, "sites": [["C", "2i", -0.0099, 0.0799, 0.189], ["C", "2i", 0.0827, 0.7596, 0.8519], ["C", "2i", 0.0931, 0.0473, 0.3193], ["C", "2i", 0.1592, 0.1557, 0.4673], ["C", "2i", 0.3071, 0.3386, 0.9711], ["C", "2i", 0.3305, 0.6209, 0.3312], ["C", "2i", 0.3544, 0.4705, 0.2245], ["C", "2i", 0.4493, 0.2099, 0.1652], ["H", "2i", 0.0405, 0.0239, 0.9033], ["H", "2i", 0.0111, 0.3334, 0.3941], ["H", "2i", 0.138, 0.9211, 0.321], ["H", "2i", 0.1836, 0.4507, 0.7928], ["H", "2i", 0.1757, 0.6218, 0.3405], ["H", "2i", 0.2264, 0.5812, 0.0388], ["H", "2i", 0.2604, 0.2491, 0.7456], ["H", "2i", 0.4166, 0.6177, 0.4429], ["H", "2i", 0.3744, 0.736, 0.2883], ["H", "2i", 0.4176, 0.9232, 0.6769], ["H", "2i", 0.4508, 0.0216, 0.8654], ["O", "2i", 0.0821, 0.6357, 0.7479], ["O", "2i", 0.0948, 0.3036, 0.4938], ["O", "2i", 0.1403, 0.7546, 0.99], ["O", "2i", 0.2697, 0.1009, 0.5674], ["N", "2i", 0.2442, 0.3458, 0.8266], ["N", "2i", 0.2884, 0.4738, 0.0751], ["N", "2i", 0.389, 0.2046, 0.0152], ["N", "2i", 0.4342, 0.3413, 0.2737], ["N", "2i", 0.4702, 0.9223, 0.7879]], "relaxed_in": "r²SCAN+rVV10", "starting_structure": "a measured one from the Crystallography Open Database"}, "ground_state": {"method": "r²SCAN+rVV10", "program": "our DFT code", "energy_above_hull_meV_per_atom": 133, "magnetic_order": "none"}, "notes_on_the_results": {"notes": ["What a shell has below the lowest energy that is counted, as in the 2s bands of N, O and F, is left out, so its count can be short. That limit may run through a band here, so the marks and centres of H 1s may depend on it.", "The remaining notes are on the crystal's structure and ground state.", "Its volume ends 8% smaller than in the measured structure from which it began. The calculation leaves out thermal and zero-point expansion."]}, "run_times": {"this_property": ["Our DFT code, r²SCAN+rVV10 single point with density of states (56 atoms, 48 k-points, 392-point k-mesh for the density of states): 99 s on 16 vCPUs (AMD EPYC)."]}}